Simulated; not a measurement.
{"series": "Responses to fields and strains: ZrO2 with n Sr on cation sites and n anion vacancies, in a cell of 32 formula units, as a (111) film at -2% strain", "what_changes": "the number n", "about": "These values are gathered from the members' own records, and the series may have further members that aren't given here. A pair of members is compared in the methods that have both. The methods disagree on it if two put it in opposite orders, each by more than any stated margin, and it's otherwise too close to tell if one is within that margin. Signs are counted likewise. A percentage is null where the mean size is within the margin. Agreement between methods doesn't show that they're right.", "quantities": [{"quantity": "the polar phase's static permittivity normal to the film", "methods_and_checks": ["DFT, for one domain at 0 K, from structures that the learned potential PET-MAD proposed. Each functional has its own relaxations. Against measurements, the static permittivity of stress-free cells in r²SCAN+rVV10 had errors of −31 to +145% (8 values) in HfO2 and its alloys and −11 to +27% (6 values) in ZrO2 and its alloys."], "members": [{"member": "n = 0 (Zr32O64)", "r²SCAN+rVV10": 25.0, "r²SCAN": 25.9, "PBEsol": 26.3, "LDA": 24.5}, {"member": "n = 1 (Zr31SrO63)", "r²SCAN+rVV10": 25.8, "r²SCAN": 26.8, "PBEsol": 27.3, "LDA": 25.4}, {"member": "n = 2 (Zr30Sr2O62)", "note": "In LDA the polar cell lies 30% of the way from the pure phase to the tetragonal phase, so its piezoelectric constants can be far from an undistorted one's.", "r²SCAN+rVV10": 30.0, "r²SCAN": 30.4, "PBEsol": 32.3, "LDA": 32.1}], "agreement": {"margin": 0.3, "all methods": {"on_each_member's_sign": {"agree": 3, "disagree": 0}, "on_each_pair's_order": {"agree": 3, "disagree": 0}}, "r²SCAN against r²SCAN+rVV10": {"on_each_member's_sign": {"agree": 3, "disagree": 0}, "on_each_pair's_order": {"agree": 3, "disagree": 0}, "mean_difference": 0.767, "mean_absolute_difference_as_percent_of_the_mean_size": 2.8, "mean_absolute_difference_in_changes_between_members_as_percent_of_their_mean_size": 12.0}, "PBEsol against r²SCAN+rVV10": {"on_each_member's_sign": {"agree": 3, "disagree": 0}, "on_each_pair's_order": {"agree": 3, "disagree": 0}, "mean_difference": 1.7, "mean_absolute_difference_as_percent_of_the_mean_size": 6.3, "mean_absolute_difference_in_changes_between_members_as_percent_of_their_mean_size": 20.0}, "LDA against r²SCAN+rVV10": {"on_each_member's_sign": {"agree": 3, "disagree": 0}, "on_each_pair's_order": {"agree": 3, "disagree": 0}, "mean_difference": 0.4, "mean_absolute_difference_as_percent_of_the_mean_size": 3.7, "mean_absolute_difference_in_changes_between_members_as_percent_of_their_mean_size": 52.0}}}, {"quantity": "the polar phase's e33, in C/m²", "methods_and_checks": ["DFT, for one domain at 0 K, from structures that the learned potential PET-MAD proposed. Each functional has its own relaxations. Signs are for an axis along the polarisation, as counted from the fluorite structure. This quantity wasn't checked against measurements in HfO2 or ZrO2."], "members": [{"member": "n = 0 (Zr32O64)", "r²SCAN+rVV10": -2.21, "r²SCAN": -1.94, "PBEsol": -2.08, "LDA": -2.4}, {"member": "n = 1 (Zr31SrO63)", "r²SCAN+rVV10": -2.3, "r²SCAN": -1.97, "PBEsol": -2.17, "LDA": -2.64}, {"member": "n = 2 (Zr30Sr2O62)", "note": "In LDA the polar cell lies 30% of the way from the pure phase to the tetragonal phase, so its piezoelectric constants can be far from an undistorted one's.", "r²SCAN": -1.4, "PBEsol": -1.56, "LDA": -0.71}]}, {"quantity": "the polar phase's d33 with its plane clamped, in pm/V", "methods_and_checks": ["DFT, for one domain at 0 K, from structures that the learned potential PET-MAD proposed. Each functional has its own relaxations. Signs are for an axis along the polarisation, as counted from the fluorite structure. This quantity wasn't checked against measurements in HfO2 or ZrO2."], "members": [{"member": "n = 0 (Zr32O64)", "r²SCAN+rVV10": -3.53, "r²SCAN": -3.79, "PBEsol": -3.43, "LDA": -3.14}, {"member": "n = 1 (Zr31SrO63)", "r²SCAN+rVV10": -4.67, "r²SCAN": -5.05, "PBEsol": -4.75, "LDA": -4.5}, {"member": "n = 2 (Zr30Sr2O62)", "note": "In LDA the polar cell lies 30% of the way from the pure phase to the tetragonal phase, so its piezoelectric constants can be far from an undistorted one's.", "r²SCAN": -6.52, "PBEsol": -6.6, "LDA": -2.23}]}, {"quantity": "the tetragonal phase's static permittivity normal to the film, with its fourfold axis at about 55° to the film's normal", "methods_and_checks": ["DFT, for one domain at 0 K, from structures that the learned potential PET-MAD proposed. Each functional has its own relaxations. Against measurements, the static permittivity of stress-free cells in r²SCAN+rVV10 had errors of −31 to +145% (8 values) in HfO2 and its alloys and −11 to +27% (6 values) in ZrO2 and its alloys."], "members": [{"member": "n = 0 (Zr32O64)", "r²SCAN+rVV10": 66.5, "r²SCAN": 67.0, "PBEsol": 71.1, "LDA": 49.6}, {"member": "n = 1 (Zr31SrO63)", "note": "In r²SCAN and PBEsol the tetragonal cell has distorted with the cell's own period, and only 52 to 55% of the Hf and Zr that could have eight bonds keep them. That can halve its permittivity. The other methods are in a less distorted form.", "r²SCAN+rVV10": 52.0, "r²SCAN": 38.6, "PBEsol": 39.2, "LDA": 56.1}, {"member": "n = 2 (Zr30Sr2O62)", "note": "In r²SCAN+rVV10, r²SCAN and PBEsol the tetragonal cell has distorted with the cell's own period, and only 49 to 71% of the Hf and Zr that could have eight bonds keep them. That can halve its permittivity. The other methods are in a less distorted form. The tetragonal phase's ions don't respond linearly to fields of ±1 MV/cm in r²SCAN+rVV10, so its linear values may hold only for much smaller ones.", "r²SCAN+rVV10": 35.6, "r²SCAN": 28.2, "PBEsol": 80.9, "LDA": 34.7}], "agreement": {"margin": 0.5, "all methods": {"on_each_member's_sign": {"agree": 3, "disagree": 0}, "on_each_pair's_order": {"agree": 0, "disagree": 3}}, "r²SCAN against r²SCAN+rVV10": {"on_each_member's_sign": {"agree": 3, "disagree": 0}, "on_each_pair's_order": {"agree": 3, "disagree": 0}, "mean_difference": -6.77, "mean_absolute_difference_as_percent_of_the_mean_size": 13.8, "mean_absolute_difference_in_changes_between_members_as_percent_of_their_mean_size": 45.0}, "PBEsol against r²SCAN+rVV10": {"on_each_member's_sign": {"agree": 3, "disagree": 0}, "on_each_pair's_order": {"agree": 1, "disagree": 2}, "mean_difference": 12.4, "mean_absolute_difference_as_percent_of_the_mean_size": 40.7, "mean_absolute_difference_in_changes_between_members_as_percent_of_their_mean_size": 188.0}, "LDA against r²SCAN+rVV10": {"on_each_member's_sign": {"agree": 3, "disagree": 0}, "on_each_pair's_order": {"agree": 2, "disagree": 1}, "mean_difference": -4.57, "mean_absolute_difference_as_percent_of_the_mean_size": 14.2, "mean_absolute_difference_in_changes_between_members_as_percent_of_their_mean_size": 68.0}}}]}